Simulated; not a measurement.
{"formula": "Ca2SiSe4", "space_group": "Pnma", "property": "point defect", "of": {"defect": "F on Se's site", "site": ["Se", "4c", 0.4085, 0.25, 0.2464]}, "method": {"name": "r²SCAN+rVV10 supercell at one k-point, searched from several starting structures in PBEsol, corrected for its size, and set against HSE06's band edges", "program": "VASP 6.6.1, with our DFT code for the band edges and the permittivity, and pydefect 0.10.1 for the correction"}, "notes": ["The remaining notes are on the crystal's structure and ground state.", "The gap in r²SCAN+rVV10 is typically 20 to 30% too narrow, by our tests."], "caution": "Some of these results are doubtful; see the notes after them.", "values": {"host_band_gap_eV": 3.46, "stable_charges": [1, -1], "further_charges_may_be_stable": true, "transition_levels": [{"charges": "+1/-1", "above_valence_band_eV": 2.01, "below_conduction_band_eV": 1.45}], "formation_energy_with_fermi_level_at_valence_band_top_eV": {"+1": -0.15, "0": 1.94, "-1": 3.87}, "formation_energy_with_fermi_level_in_mid_gap_eV": 1.58, "growth_for_these_energies": {"favours_the_defect": "most", "chemical_potentials_from_elements_at_0_K_eV": {"F": -4.47, "Se": -0.76}, "in_equilibrium_with": ["the phases into which the crystal would decompose, in its place", "elemental Si", "solid CaSe from the Materials Project", "solid SiSe₂ (structure by analogy)", "solid CaF₂ from the Materials Project"]}, "capture_of_a_carrier": {"charge_before": -1, "captures": "hole", "zero_phonon_line_eV": 1.94, "relaxation_energy_eV": 0.84, "mean_phonon_energy_meV": 31, "huang_rhys_factor": 27.3, "classical_barrier_to_nonradiative_capture_eV": 0.35, "emission_peak_if_radiative_eV": 1.09, "emission_width_at_300_K_eV": 0.52}}, "structure": {"cell": {"a": 14.038, "b": 8.527, "c": 6.521}, "sites": [["Ca", "4a", 0, 0, 0], ["Ca", "4c", 0.2275, 0.25, 0.4767], ["Si", "4c", 0.4074, 0.25, 0.9005], ["Se", "4c", 0.0586, 0.25, 0.7297], ["Se", "4c", 0.4085, 0.25, 0.2464], ["Se", "8d", 0.1702, 0.5399, 0.2606]], "relaxed_in": "r²SCAN+rVV10", "starting_structure": "a calculated one from the Materials Project"}, "ground_state": {"method": "r²SCAN+rVV10", "program": "our DFT code", "energy_above_hull_meV_per_atom": 8, "magnetic_order": "none"}, "notes_on_the_results": {"notes": ["Charges from +1 to −1 were calculated, in a supercell of 56 atoms whose images lie 10.7 Å apart. There, at one mean-value k-point, away from Γ, VASP relaxed twelve defect structures with PBEsol, and then, with r²SCAN+rVV10, the best at each charge that the defect held. A relaxation stops, often at its first step in the second functional, once it is predicted to gain under 4 meV more in the first or 8 meV in the second, and that gain is counted. One that runs out of steps may have up to 50 meV left. The size correction (after Kumagai and Oba) uses a static permittivity of 7.8 to 8.6 by axis. Of three sites it is on the one that is lowest at a charge of +1, by 0.01 and 0.06 eV in PBEsol. Its other charges were started only there, and on another site its levels may differ.", "Aligned by the mean electrostatic potential, HSE06's valence-band top lies 0.34 eV below r²SCAN+rVV10's, and its conduction-band bottom 0.28 eV above r²SCAN+rVV10's, whose gap is 2.84 eV with the supercell's settings. Unless it is said below, a deep level stays put while those edges move, so its depth changes by that edge's shift.", "The level (+1/−1) takes more than one electron at once, but there the charge 0 lies 0.07 eV higher, so near that a negative U isn't shown.", "At a charge of +1, it has 1 Si at 1.64 Å, where Se had 1 Si at 2.26 Å and 3 Ca at 2.95 to 2.99 Å (of which 3 Ca are now 3.37 to 3.78 Å away), and lies 0.7 Å off the site. At a charge of −1, it has 3 Ca at 2.29 Å, where Se had 1 Si at 2.26 Å and 3 Ca at 2.95 to 2.99 Å (of which 1 Si is now 3.17 Å away), and lies 1.1 Å off the site.", "These energies put the crystal 8 meV per atom above its competing phases of other formulas, which is within the functional's error, so it is taken as level with them, which narrows the chemical potentials' range or fixes them.", "At a charge of −1 the defect can capture a hole from the valence-band top, which frees 1.94 eV. The atoms then move, by 5.9 amu^½ Å in mass-weighted distance, and give 0.84 eV to phonons, so the emission peaks at 1.09 eV. Of that relaxation, 0.14 eV is the correction for the cell's size, mostly for the ions' polarisation beyond it. The motion and its forces are only those within the cell. By the forces that set off that motion, the phonons' mean energy is 31 meV, and so the Huang–Rhys factor is 27. That makes the band 0.38 eV wide at half its height in the cold, and 0.52 eV at 300 K. The two states' parabolas cross 0.35 eV up, which is the classical barrier to capture without light. Any error in HSE06's gap passes into these energies. This capture is at the level (0/−1), 1.94 eV above the valence-band top and 1.52 eV below the conduction-band bottom. That isn't among the levels above, since the state at a charge of 0 misses being stable by 0.07 eV where it comes nearest. In that state, with one unpaired electron and 46% of the atoms' spin on one Si, it has 3 Ca at 2.33 to 2.36 Å, where Se had 1 Si at 2.26 Å and 3 Ca at 2.95 to 2.99 Å (of which 1 Si is now 3.33 Å away), and lies 0.9 Å off the site. Stiff modes rule the phonons' mean energy, so the Huang–Rhys factor is a lower bound. In our tests in GaN, this method's emission peaks were 0.15 to 0.9 eV too low.", "F₂ is taken as no richer than at 1000 K and 1 bar, and all else is at 0 K. With the Fermi level less than 0.15 eV above the valence-band top its energy is below zero, so it would form until it had pushed the Fermi level back.", "Only the nearest neighbours are listed, so longer bonds may be left out. HSE06 often makes so wide a gap too narrow, by a few tenths of an eV or, in the widest, by over 2 eV, so levels may lie further from one edge or both than is given, and one just inside the true gap may be missed. The edges' error also passes into the formation energies of charged states, and of those with a shallow or localised carrier.", "The remaining notes are on the crystal's structure and ground state.", "Learned potentials relaxed some other structures of this formula and put them higher, and DFT didn't calculate them, so one may still be lower."], "on_the_method": {"known_error": "Twenty donors' levels were 0.15 eV from measured ones on average, but the seven deeper than 0.1 eV were 0.4 off and the worst 1.4; formation energies were 0.5 eV off for Schottky and Frenkel pairs, nearly all in halides, and a like calculation of neutral oxygen vacancies was 0.8 eV off."}}, "run_times": {"this_property": ["Our DFT code, r²SCAN single point (28 atoms, 12 k-points): 21 s on 4 vCPUs (AMD EPYC).", "Our DFT code, r²SCAN single point (28 atoms, 48 k-points): 18 s on 16 vCPUs (AMD EPYC).", "Our DFT code, r²SCAN single point with band energies, 3 runs (28 atoms, 12 k-points): from 12 s (bands at 12 k-points) to 42 s (bands at 80 k-points) on 16 vCPUs (AMD EPYC), summing to 78 s.", "Our DFT code, HSE06 single point with band energies (28 atoms, 18 k-points, bands at 3 k-points): 4.7 min on 32 vCPUs (AMD EPYC).", "Our DFT code, r²SCAN single point with band energies (28 atoms, 30 k-points, bands at 4 k-points): 15 s on 16 vCPUs (AMD EPYC).", "Our DFT code, r²SCAN DFPT Γ-point phonons, permittivity and Born charges with their ground state (28 atoms, 24 k-points, further k-points of its own for the field's response): 3.1 min on 16 vCPUs (AMD EPYC).", "pydefect, finite-size charge corrections, 12 runs: 3 s each on 4 vCPUs (AMD EPYC), summing to 36 s.", "Its runs, timed or not, include those on the perfect crystal, and any on an element, but not those behind its hull of competing phases."]}}